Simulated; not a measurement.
{"formula": "Ti5Ir6In", "space_group": "Cmmm", "property": "optical response and colour of a metal", "method": {"name": "r²SCAN", "program": "dft", "known_error": "In our tests on 21 metals, its reflectance near 633 nm missed the measured one by 4 percentage points in the median, but by 19 to 28 in copper, TiN and AuAl₂, and in an earlier test by 38 in VN."}, "notes": ["The spectrum is that of independent particles, without local fields or spin–orbit coupling. The free electrons' damping isn't calculated, but taken as 0.1 eV. The transitions between bands are smeared by 0.1 eV, and their lifetimes, which would smooth peaks and dips, are left out.", "A reflectance is a flat surface's at normal incidence, and the colour is that of its mirror reflection in daylight. They and ε are means over polarisations. The film is free-standing and has that mean ε, and the sunlight is AM1.5G. The sphere is far smaller than the wavelength, and a value for a range is a mean over photon energy. The dip is the lowest clear local minimum from 390 to 750 nm, and its place is only rough.", "The lowest plasmon is taken as the first energy at which ε₁ rises through zero with an ε₂ under 2, or under 5 if that zero is sharp. The strongest peak of energy loss can lie far higher. Over 8 eV ε₁ often grazes zero, so the plasmon can be many eV wide, and another zero could have counted. Its energy hasn't been tested against measurement."], "values": {"unscreened_plasma_energy_of_free_electrons_eV": 3.92, "least_unscreened_plasma_energy_over_polarisations_eV": 2.79, "polarisation_of_plasmon_and_onset": "along c", "lowest_plasmon_eV": 13.11, "interband_onset_eV": null, "reflectance_percent": {"450 nm": 57, "550 nm": 55, "633 nm": 54, "650 nm": 54}, "permittivity_at_633_nm": {"ε1": 16, "ε2": 29}, "dip_in_reflectance": {"wavelength_nm": 690, "reflectance_percent": 53}, "interband_ε2": {"0.5 eV": 38, "0.75 eV": 28, "1 eV": 20, "1.25 eV": 22, "1.5 eV": 24, "2 eV": 29, "3 eV": 25, "5 eV": 13}, "colour_CIELAB": {"L*": 79, "a*": -1, "b*": -1, "C*": 2}, "sunlight_absorbed_by_an_opaque_piece_percent": 44, "daylight_through_a_10_nm_film_percent": 14, "width_of_hyperbolic_range_eV": 0.0, "absorption_of_a_small_sphere_in_water_um2_per_um3": {"400 to 700 nm": 8.0, "700 to 1350 nm": 3.8}, "mean_interband_ε2_from_800_to_2500_nm": 25}, "structure": {"cell": {"a": 4.166, "b": 12.471, "c": 7.018}, "sites": [["Ti", "2a", 0, 0, 0], ["Ti", "4i", 0, 0.329, 0], ["Ti", "4j", 0, 0.3384, 0.5], ["Ir", "4l", 0, 0.5, 0.23], ["Ir", "8n", 0, 0.1707, 0.2546], ["In", "2d", 0, 0, 0.5]], "relaxed_in": "r²SCAN", "starting_structure": "a calculated one from the Alexandria database"}, "ground_state": {"method": "r²SCAN", "program": "dft", "energy_above_hull_meV_per_atom": 37, "magnetic_order": "none"}, "notes_on_the_results": {"notes": ["The free electrons' plasma energy is 3.92 eV (2.9 along a, 2.8 along b and 5.5 along c). The plasmon is given for light polarised along c, where the crystal conducts best. That polarisation's ε₁ first rises through zero at 1.57 eV, but with an ε₂ of 17 that is too damped to count as a plasmon. The lowest zero that is sharp, or has little loss, is the plasmon at 13.11 eV.", "Up to 8 eV, the mean ε₂ of the transitions between bands has a local peak of 30 at 2.3 eV. For light polarised along c, the ε₂ of the transitions between bands is already over 1 at 0.3 eV, the lowest energy that is looked at, so no onset is given. A clear window, in which it stays under 1 just above the plasmon, is looked for only where the plasmon lies under 5 eV.", "At 633 nm, by axis, ε is 20 + 35i along a, 19 + 35i along b and 7.6 + 17i along c. Depending on the polarisation, it reflects 58% along a, 58% along b and 46% along c, a contrast of 12 points.", "The absorption of a small sphere of it in water has no strong, clear peak between 0.5 and 5 eV, but rises to 41 μm² per μm³ by 5 eV. The sphere's plasmon needs ε₁ near −3.5 and a small ε₂.", "From 2.79 eV to 3.89 eV, ε₁ is negative for one polarisation and positive for another, and that is the widest of several such stretches. But to count as hyperbolic it has to be larger in size than ε₂ in both, and no such range is 0.05 eV wide. Within that stretch it comes nearest at 3.32 eV, where ε is −5.4 + 23i along a, −2.2 + 22i along b and 6.3 + 24i along c."]}, "run_times": {"this_property": ["r²SCAN single point with independent-particle optics (12 atoms, 324 k-points, 200 bands, k·p interpolation between the k-points): 2.5 min on 4 vCPUs (Intel Xeon)."]}}